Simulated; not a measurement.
{"series": "Reduction of M(IV) with 1 × chloride, at a net charge of 0, to M(II), with a proton for each electron", "what_changes": "the element M", "about": "These values are gathered from the members' own records, and the series may have further members that aren't given here. A pair of members is compared in the methods that have both. The methods disagree on it if two put it in opposite orders, each by more than any stated margin, and it's otherwise too close to tell if one is within that margin. Signs are counted likewise. A percentage is null where the mean size is within the margin. Agreement between methods doesn't show that they're right.", "quantities": [{"quantity": "standard potential against the hydrogen electrode, in V, with 12 outer waters", "methods_and_checks": ["Single points in def2-TZVPD and SMD water, with any CCSD(T) in a local approximation (DLPNO) and near its basis limit, on B3LYP-D4's structures and vibrations of the lowest forms that a learned potential proposed, at 25 °C. Any CCSD(T) has ωB97M-V's outer waters. All methods share their arrangements, which scatter by about 6 kJ/mol a solute, so small differences between members may be chance. Against 76 potentials that were measured, or follow from measured constants, ωB97M-V's values with 12 outer waters were 0.20 V off on average (34% of their mean size), with a mean error of +0.12. The other methods' average misses were: PBE0-D3(BJ) 0.19, r²SCAN-D4 0.31, CCSD(T) 0.08 (on 12). Between like-charged cases that differ only in the ion or the ligand, the 104 changes were off by 35% of their measured mean size, and 96% of the 83 of 0.2 V or more had the right sign. Within one oxidation state, the 46 changes were off by 14% of their measured mean size, and 100% of the 35 of 0.2 V or more had the right sign. The check of ωB97M-V, whose marks were 0.3 V, 50% and 85%, was passed."], "members": [{"member": "Ge", "note": "[GeCl(OH)₃] + 2 H⁺ + 2 e⁻ ⇌ [GeCl(OH)(H₂O)] + H₂O.", "ωB97M-V": -0.17, "PBE0-D3(BJ)": -0.18, "r²SCAN-D4": -0.25}, {"member": "Sn", "note": "[SnCl(OH)₃(H₂O)₂] + 2 H⁺ + 2 e⁻ ⇌ [SnCl(OH)(H₂O)₂] + 2 H₂O.", "ωB97M-V": 0.11, "PBE0-D3(BJ)": 0.18, "r²SCAN-D4": 0.01, "CCSD(T)": 0.07}, {"member": "Pt", "note": "[PtCl(OH)₃(H₂O)₂] + 2 H⁺ + 2 e⁻ ⇌ [PtCl(OH)(H₂O)₂] + 2 H₂O.", "ωB97M-V": 0.94, "PBE0-D3(BJ)": 0.91, "r²SCAN-D4": 0.61, "CCSD(T)": 0.92}], "agreement": {"margin": 0.05, "all methods": {"on_each_member's_sign": {"agree": 2, "disagree": 0, "too_close_to_tell": 1}, "on_each_pair's_order": {"agree": 3, "disagree": 0}}, "PBE0-D3(BJ) against ωB97M-V": {"on_each_member's_sign": {"agree": 3, "disagree": 0}, "on_each_pair's_order": {"agree": 3, "disagree": 0}, "mean_difference": 0.01, "mean_absolute_difference_as_percent_of_the_mean_size": 9.0, "mean_absolute_difference_in_changes_between_members_as_percent_of_their_mean_size": 9.0}, "r²SCAN-D4 against ωB97M-V": {"on_each_member's_sign": {"agree": 2, "disagree": 0, "too_close_to_tell": 1}, "on_each_pair's_order": {"agree": 3, "disagree": 0}, "mean_difference": -0.17, "mean_absolute_difference_as_percent_of_the_mean_size": 41.8, "mean_absolute_difference_in_changes_between_members_as_percent_of_their_mean_size": 22.5}, "CCSD(T) against ωB97M-V": {"on_each_member's_sign": {"agree": 2, "disagree": 0}, "on_each_pair's_order": {"agree": 1, "disagree": 0}, "mean_difference": -0.03, "mean_absolute_difference_as_percent_of_the_mean_size": 5.7, "mean_absolute_difference_in_changes_between_members_as_percent_of_their_mean_size": 2.4}}}, {"quantity": "standard potential against the hydrogen electrode, in V, with no outer waters", "methods_and_checks": ["Single points in def2-TZVPD and SMD water, with any CCSD(T) in a local approximation (DLPNO) and near its basis limit, on B3LYP-D4's structures and vibrations of the lowest forms that a learned potential proposed, at 25 °C. Each species' form was chosen by ωB97M-V, allowing for outer waters, and so needn't be its lowest without them, or in another method. Against 76 potentials that were measured, or follow from measured constants, ωB97M-V's values with no outer waters were 0.47 V off on average (83% of their mean size), with a mean error of +0.43. The other methods' average misses were: PBE0-D3(BJ) 0.36, r²SCAN-D4 0.27, LC-ωPBE-D3(BJ) 0.44, CCSD(T) 0.29 (on 12). Between like-charged cases that differ only in the ion or the ligand, the 104 changes were off by 29% of their measured mean size, and 99% of the 83 of 0.2 V or more had the right sign. Within one oxidation state, the 46 changes were off by 18% of their measured mean size, and 100% of the 35 of 0.2 V or more had the right sign. The check of ωB97M-V, whose marks were 0.3 V, 50% and 85%, was missed."], "members": [{"member": "Ge", "note": "[GeCl(OH)₃] + 2 H⁺ + 2 e⁻ ⇌ [GeCl(OH)(H₂O)₂].", "ωB97M-V": -0.24, "PBE0-D3(BJ)": -0.25, "r²SCAN-D4": -0.34, "LC-ωPBE-D3(BJ)": -0.4, "CCSD(T)": -0.23}, {"member": "Sn", "note": "[SnCl(OH)₃(H₂O)₂] + 2 H⁺ + 2 e⁻ ⇌ [SnCl(OH)(H₂O)₂] + 2 H₂O.", "ωB97M-V": 0.33, "PBE0-D3(BJ)": 0.4, "r²SCAN-D4": 0.23, "LC-ωPBE-D3(BJ)": 0.23, "CCSD(T)": 0.29}, {"member": "Pt", "note": "[PtCl(OH)₃(H₂O)₂] + 2 H⁺ + 2 e⁻ ⇌ [PtCl(OH)(H₂O)₂] + 2 H₂O.", "ωB97M-V": 1.15, "PBE0-D3(BJ)": 1.1, "r²SCAN-D4": 0.82, "LC-ωPBE-D3(BJ)": 1.14, "CCSD(T)": 1.13}], "agreement": {"margin": 0.05, "all methods": {"on_each_member's_sign": {"agree": 3, "disagree": 0}, "on_each_pair's_order": {"agree": 3, "disagree": 0}}, "PBE0-D3(BJ) against ωB97M-V": {"on_each_member's_sign": {"agree": 3, "disagree": 0}, "on_each_pair's_order": {"agree": 3, "disagree": 0}, "mean_difference": 0.00333, "mean_absolute_difference_as_percent_of_the_mean_size": 7.6, "mean_absolute_difference_in_changes_between_members_as_percent_of_their_mean_size": 8.6}, "r²SCAN-D4 against ωB97M-V": {"on_each_member's_sign": {"agree": 3, "disagree": 0}, "on_each_pair's_order": {"agree": 3, "disagree": 0}, "mean_difference": -0.177, "mean_absolute_difference_as_percent_of_the_mean_size": 30.8, "mean_absolute_difference_in_changes_between_members_as_percent_of_their_mean_size": 16.5}, "LC-ωPBE-D3(BJ) against ωB97M-V": {"on_each_member's_sign": {"agree": 3, "disagree": 0}, "on_each_pair's_order": {"agree": 3, "disagree": 0}, "mean_difference": -0.09, "mean_absolute_difference_as_percent_of_the_mean_size": 15.7, "mean_absolute_difference_in_changes_between_members_as_percent_of_their_mean_size": 10.8}, "CCSD(T) against ωB97M-V": {"on_each_member's_sign": {"agree": 3, "disagree": 0}, "on_each_pair's_order": {"agree": 3, "disagree": 0}, "mean_difference": -0.0167, "mean_absolute_difference_as_percent_of_the_mean_size": 4.1, "mean_absolute_difference_in_changes_between_members_as_percent_of_their_mean_size": 3.6}}}]}